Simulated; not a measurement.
{"material": "amorphous SiO₂/largely crystalline HfO₂ with an oxide layer of Lu", "family": "dipole layers between amorphous silica and largely crystalline hafnia", "design": {"dopant": "Lu", "codopant": null, "share": 50}, "added_cations_1e14_per_cm2": {"Lu": 7.26}, "method": "Learned potentials made this structure. NEP89 quenched the two films, and PET-MAD relaxed them, and then, with every mass set to 25 u, melted the middle of the stack at 5000 K, held it at 3200 K for 4.5 ps, cooled it to 1400 K in 9 ps and then to 100 K, and relaxed it. r²SCAN at 500 eV (PAW, Γ point, dipole correction) then relaxed it for up to 12 steps, towards 0.12 eV/Å. Atoms tagged 0 stayed where the potentials put them, and those tagged 2 moved as one body. The undoped stacks' and crystalline oxides' values were calculated beforehand in the DFT code, with the same PAW files. A threshold shift is the vacuum step of a blank, which is the same stack with a layer of HfO₂, less this stack's.", "check_against_measurements": "This method missed its check: for six elements, differences between mean shifts were 0.32 V off, where 0.25 was allowed and predicting no change gives 0.44. That supports a large change's direction, and not its size. The other quantities are unchecked. No measured shift was compared for Lu.", "limits": "There is no silicon channel, gate metal or fixed charge, and the layer was put at the interface by hand. The potentials have no explicit long-range electrostatics. PET-MAD's energies favour large dipoles more than r²SCAN's do, so it probably exaggerates differences between layers. The slab's free faces can set its gap. The melt's height is fixed by an assumed volume for each oxide, which the added thickness mostly repeats.", "note": "This is one small glass. Its step scatters from glass to glass by 0.6 to 1.2 V, depending on the layer, so only the mean of many is a prediction. A state's shares are as the DFT code divides it among the atoms, and another division would give other shares.", "zero_of_the_shifts": "The blank only adds HfO₂ to HfO₂, which should shift nothing, yet its vacuum step lies 0.26 ± 0.05 V from that of the stack with no layer, for an unknown cause. So the zero of these shifts is unsure by about that much, and those from the blank were mostly more negative than the measured ones. This layer's mean shift is negative from the blank and positive from the stack with no layer, so the calculation doesn't show which way it moves a threshold.", "threshold_shift_of_all_cells_V": {"mean": -0.252, "standard_error": 0.076, "cells": 128, "mean_from_the_stack_with_no_layer": 0.013}, "r2SCAN": {"vacuum_step_hafnia_less_silica_eV": -0.734, "slab_gap_eV": 3.823, "highest_filled_state_shares": {"Si": 0.02, "O": 0.9, "Hf": 0.0, "Lu": 0.07}, "lowest_empty_state_shares": {"Si": 0.0, "O": 0.37, "Hf": 0.62, "Lu": 0.0}, "threshold_shift_V": 0.338, "largest_force_left_eV_per_angstrom": 0.104, "dopants": {"Lu": {"effective_coordination_number": 5.57, "oxygen_bond_angstrom": 2.231, "share_of_its_oxygens_on_Si": 0.69, "share_of_its_oxygens_on_Hf": 0.49}}, "Si_O_Si_bridges": 37, "oxygens_on_one_Si": 22, "O_O_bonds": 0}, "structure_from_the_learned_potentials": {"cell_angstrom": [10.5, 10.5, 30.0], "elements": "Si O O Si Si Si Si O O Si Si O Si O O O O O O Si O O Si O O O O Si O Si O Si O O O O O O Si O O O Si O Si O Si Si O Si O Si Si O O Si O O O O O O O Si O Si O O O O O O O O O O Hf O O O O O O Hf Hf O Hf Hf Hf Hf O Hf O O Hf Hf Hf O O O O O O Hf Hf O O O O O O O Hf O O Hf O O O O O Hf O Hf O O O O O O O Hf O Hf O Hf Hf O O O Hf O Hf Hf Lu O O O O Lu O Lu O Lu O Lu Lu O O O Lu Lu O O", "tags": "11100111110010101000110110011010100010101011100001110010100110110111010111121121121111111211121121112122112111212211122121112212122112112111221111111111111111111111", "positions_angstrom": [[9.946, 9.605, 13.798], [4.146, 4.314, 10.75], [2.784, 10.197, 11.652], [3.596, 3.694, 6.672], [5.059, 10.08, 8.492], [7.735, 2.353, 12.165], [1.665, 5.642, 12.936], [9.166, 1.479, 12.04], [1.109, 1.518, 11.784], [3.75, 3.464, 13.612], [6.963, 6.134, 8.259], [6.933, 4.547, 8.55], [10.315, 0.536, 11.349], [4.485, 0.013, 5.281], [6.519, 1.374, 12.277], [4.47, 0.942, 7.795], [0.239, 5.798, 13.72], [0.477, 1.61, 7.938], [4.698, 9.013, 7.344], [1.615, 8.083, 7.13], [2.879, 6.655, 13.301], [10.283, 5.758, 9.396], [4.222, 6.594, 6.624], [10.266, 4.041, 11.546], [7.692, 3.454, 10.917], [10.227, 4.294, 7.281], [6.672, 10.283, 8.658], [3.914, 9.066, 11.243], [2.204, 4.126, 13.442], [5.058, 1.201, 6.278], [4.998, 4.441, 13.384], [3.952, 9.093, 5.88], [10.136, 0.13, 9.823], [4.401, 7.62, 5.344], [2.312, 8.982, 5.921], [0.42, 6.954, 7.058], [0.655, 8.701, 19.942], [8.428, 6.353, 7.556], [4.208, 3.143, 9.693], [5.656, 6.439, 7.367], [10.43, 9.712, 12.268], [4.059, 3.789, 8.219], [2.753, 1.306, 11.577], [3.206, 1.933, 10.178], [7.085, 3.194, 9.408], [4.502, 2.638, 5.828], [7.608, 0.792, 7.759], [0.862, 3.185, 7.756], [8.03, 2.126, 8.63], [7.441, 7.457, 11.092], [8.368, 9.429, 14.004], [0.638, 4.739, 10.347], [9.959, 5.845, 7.797], [2.048, 3.235, 6.655], [6.638, 6.292, 11.998], [10.395, 0.1, 8.192], [6.918, 7.077, 9.562], [1.39, 3.783, 9.182], [3.802, 5.15, 6.023], [4.891, 0.165, 18.772], [3.53, 2.049, 12.815], [8.996, 0.065, 7.33], [1.666, 5.611, 11.302], [2.821, 2.796, 16.231], [0.916, 9.347, 7.931], [9.863, 2.54, 16.947], [5.685, 2.466, 9.65], [8.958, 7.054, 11.443], [6.688, 1.162, 6.443], [4.585, 9.862, 9.993], [2.917, 7.122, 7.539], [3.053, 6.906, 16.034], [2.395, 4.151, 17.128], [7.011, 4.666, 19.748], [10.063, 9.488, 17.526], [6.67, 0.288, 24.719], [7.67, 3.11, 18.809], [6.904, 3.291, 17.031], [8.6, 6.064, 23.079], [3.128, 9.842, 15.321], [4.044, 3.244, 15.236], [9.864, 4.024, 22.337], [4.184, 5.131, 19.738], [10.195, 0.467, 18.97], [9.46, 7.763, 18.826], [9.047, 7.615, 20.983], [6.592, 10.169, 19.787], [2.659, 8.363, 19.488], [0.166, 2.457, 21.415], [5.198, 5.865, 23.588], [2.148, 6.542, 18.63], [5.532, 2.31, 21.752], [8.714, 9.87, 19.858], [3.51, 9.456, 23.547], [3.671, 8.118, 14.583], [10.26, 5.96, 21.786], [7.537, 7.643, 22.372], [1.322, 3.812, 20.031], [0.686, 1.692, 17.516], [6.779, 9.556, 17.695], [6.582, 4.866, 24.562], [7.547, 7.052, 18.688], [0.302, 7.565, 22.843], [5.43, 9.907, 23.528], [3.132, 1.024, 19.158], [6.384, 8.372, 20.72], [7.344, 2.731, 22.629], [6.187, 6.097, 21.872], [3.828, 2.381, 20.559], [3.336, 10.123, 20.656], [1.922, 2.528, 22.463], [3.365, 7.586, 21.158], [2.674, 0.599, 22.291], [5.996, 7.935, 23.699], [8.175, 5.699, 14.694], [5.902, 6.303, 19.928], [4.737, 7.462, 18.437], [6.316, 0.32, 21.911], [4.556, 4.151, 22.565], [10.178, 5.98, 19.736], [3.444, 6.596, 24.09], [2.992, 4.273, 21.231], [5.408, 8.455, 15.506], [6.493, 7.54, 16.988], [8.479, 9.322, 22.99], [9.823, 0.856, 22.434], [10.288, 6.477, 17.233], [8.835, 2.452, 24.668], [6.439, 0.521, 15.258], [1.771, 5.69, 22.056], [4.39, 1.342, 23.115], [0.77, 4.977, 18.442], [9.808, 3.122, 15.487], [8.112, 0.98, 23.549], [4.59, 8.899, 12.791], [10.115, 9.305, 21.797], [8.236, 4.107, 23.764], [9.355, 2.119, 19.881], [1.218, 0.97, 20.28], [6.578, 1.806, 19.933], [2.394, 7.723, 22.846], [1.389, 9.654, 22.595], [3.764, 5.852, 17.479], [9.703, 6.786, 15.357], [8.19, 10.206, 16.119], [3.637, 7.606, 10.749], [7.03, 8.94, 11.462], [2.323, 9.902, 18.121], [5.621, 5.734, 16.583], [4.556, 6.013, 11.742], [8.284, 7.95, 16.218], [6.475, 10.007, 13.148], [3.51, 1.711, 17.219], [6.647, 4.182, 15.167], [10.282, 0.501, 14.622], [1.305, 10.439, 16.172], [0.227, 2.624, 13.694], [8.765, 1.4, 17.442], [9.644, 3.822, 17.941], [1.783, 2.069, 15.238], [4.944, 10.493, 16.568], [8.634, 5.292, 12.478], [8.006, 3.307, 13.453], [0.231, 8.486, 14.705]]}, "structure_after_r2SCAN": {"cell_angstrom": [10.5, 10.5, 30.0], "elements": "Si O O Si Si Si Si O O Si Si O Si O O O O O O Si O O Si O O O O Si O Si O Si O O O O O O Si O O O Si O Si O Si Si O Si O Si Si O O Si O O O O O O O Si O Si O O O O O O O O O O Hf O O O O O O Hf Hf O Hf Hf Hf Hf O Hf O O Hf Hf Hf O O O O O O Hf Hf O O O O O O O Hf O O Hf O O O O O Hf O Hf O O O O O O O Hf O Hf O Hf Hf O O O Hf O Hf Hf Lu O O O O Lu O Lu O Lu O Lu Lu O O O Lu Lu O O", "tags": "11100111110010101000110110011010100010101011100001110010100110110111010111121121121111111211121121112122112111212211122121112212122112112111221111111111111111111111", "positions_angstrom": [[9.813, 9.556, 13.695], [4.039, 4.226, 10.758], [2.669, 10.134, 11.523], [3.596, 3.694, 6.672], [5.059, 10.08, 8.492], [7.668, 2.296, 12.105], [1.6, 5.588, 12.871], [9.101, 1.446, 11.962], [1.045, 1.479, 11.705], [3.67, 3.396, 13.477], [6.963, 6.134, 8.259], [6.933, 4.547, 8.55], [10.253, 0.502, 11.3], [4.485, 0.013, 5.281], [6.449, 1.322, 12.175], [4.47, 0.942, 7.795], [0.184, 5.763, 13.653], [0.477, 1.61, 7.938], [4.698, 9.013, 7.344], [1.615, 8.083, 7.13], [2.829, 6.589, 13.209], [10.238, 5.744, 9.398], [4.222, 6.594, 6.624], [10.233, 3.997, 11.506], [7.65, 3.45, 10.902], [10.227, 4.294, 7.281], [6.672, 10.283, 8.658], [3.806, 9.006, 11.136], [2.132, 4.065, 13.344], [5.058, 1.201, 6.278], [4.927, 4.378, 13.291], [3.952, 9.093, 5.88], [10.076, 0.097, 9.788], [4.401, 7.62, 5.344], [2.312, 8.982, 5.921], [0.42, 6.954, 7.058], [0.425, 8.6, 19.742], [8.428, 6.353, 7.556], [4.167, 3.092, 9.668], [5.656, 6.439, 7.367], [10.358, 9.664, 12.19], [4.059, 3.789, 8.219], [2.676, 1.245, 11.474], [3.155, 1.863, 10.078], [7.06, 3.186, 9.385], [4.502, 2.638, 5.828], [7.608, 0.792, 7.759], [0.862, 3.185, 7.756], [8.03, 2.126, 8.63], [7.402, 7.453, 11.074], [8.249, 9.283, 13.895], [0.601, 4.713, 10.319], [9.959, 5.845, 7.797], [2.048, 3.235, 6.655], [6.56, 6.289, 11.943], [10.395, 0.1, 8.192], [6.906, 7.076, 9.546], [1.39, 3.783, 9.182], [3.802, 5.15, 6.023], [4.654, 0.011, 18.596], [3.476, 1.969, 12.704], [8.996, 0.065, 7.33], [1.622, 5.595, 11.247], [2.672, 2.712, 16.059], [0.916, 9.347, 7.931], [9.715, 2.485, 16.817], [5.662, 2.457, 9.641], [8.907, 7.04, 11.466], [6.688, 1.162, 6.443], [4.574, 9.835, 9.981], [2.917, 7.122, 7.539], [2.866, 6.893, 15.893], [2.217, 4.068, 16.921], [6.795, 4.535, 19.576], [9.874, 9.404, 17.33], [6.435, 0.166, 24.515], [7.469, 2.986, 18.643], [6.708, 3.202, 16.874], [8.365, 5.942, 22.875], [2.991, 9.825, 15.168], [3.928, 3.149, 15.102], [9.629, 3.902, 22.134], [3.963, 5.003, 19.524], [10.005, 0.345, 18.786], [9.236, 7.657, 18.633], [8.809, 7.494, 20.785], [6.367, 10.047, 19.604], [2.449, 8.252, 19.279], [-0.061, 2.342, 21.222], [4.962, 5.742, 23.384], [1.962, 6.441, 18.427], [5.292, 2.197, 21.552], [8.496, 9.742, 19.644], [3.275, 9.334, 23.343], [3.528, 8.096, 14.457], [10.023, 5.84, 21.588], [7.301, 7.52, 22.169], [1.1, 3.696, 19.83], [0.523, 1.611, 17.378], [6.596, 9.478, 17.526], [6.347, 4.744, 24.359], [7.33, 6.919, 18.523], [0.067, 7.443, 22.639], [5.195, 9.785, 23.324], [2.908, 0.912, 18.966], [6.153, 8.25, 20.526], [7.109, 2.609, 22.425], [5.953, 5.971, 21.67], [3.598, 2.261, 20.361], [3.113, 10.002, 20.463], [1.687, 2.405, 22.26], [3.129, 7.461, 20.956], [2.439, 0.477, 22.087], [5.76, 7.813, 23.495], [8.062, 5.637, 14.548], [5.674, 6.174, 19.738], [4.54, 7.352, 18.246], [6.08, 0.198, 21.708], [4.321, 4.029, 22.362], [10.004, 5.904, 19.543], [3.208, 6.474, 23.887], [2.754, 4.158, 21.028], [5.266, 8.408, 15.341], [6.307, 7.461, 16.836], [8.243, 9.2, 22.786], [9.587, 0.734, 22.23], [10.115, 6.373, 17.053], [8.599, 2.329, 24.464], [6.318, 0.469, 15.097], [1.535, 5.568, 21.852], [4.155, 1.22, 22.911], [0.578, 4.887, 18.252], [9.785, 3.171, 15.404], [7.877, 0.858, 23.345], [4.478, 8.835, 12.669], [9.884, 9.181, 21.605], [8.001, 3.985, 23.56], [9.128, 1.971, 19.703], [1.014, 0.859, 20.099], [6.354, 1.674, 19.731], [2.158, 7.601, 22.642], [1.153, 9.532, 22.391], [3.573, 5.758, 17.269], [9.562, 6.748, 15.205], [8.05, 10.119, 15.983], [3.535, 7.556, 10.615], [6.999, 8.946, 11.38], [2.079, 9.805, 17.941], [5.44, 5.662, 16.374], [4.475, 5.984, 11.658], [8.12, 7.853, 16.12], [6.348, 9.953, 13.057], [3.347, 1.64, 17.068], [6.502, 4.13, 15.023], [10.06, 0.472, 14.509], [1.133, 10.358, 15.994], [0.094, 2.613, 13.58], [8.603, 1.339, 17.238], [9.43, 3.73, 17.843], [1.655, 1.962, 15.067], [4.802, 10.461, 16.388], [8.536, 5.221, 12.385], [7.954, 3.218, 13.405], [0.142, 8.478, 14.614]]}, "run_times": ["melt and quench of 2 cells with the learned potential PET-MAD, 64 runs (164 atoms): 2,737 to 4,659 s each on 4 vCPUs (AMD EPYC, Intel Xeon).", "r²SCAN relaxation, 128 runs (164 atoms): 130 to 1,307 s each on 16 vCPUs (AMD EPYC, Intel Xeon).", "HSE06 single point, 4 runs (164 atoms): 473 to 563 s each on 16 vCPUs (AMD EPYC)."]}